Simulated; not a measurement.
{"formula": "HfZrCo2Ir2Zn2", "space_group": "P-4m2", "property": "Mössbauer parameters", "of": {"nucleus": "193Ir"}, "method": {"name": "r²SCAN", "program": "dft", "known_error": "These runs use the DFT code's usual PAW data, as the ground state did."}, "notes": ["The hyperfine field rests on the calculated magnetic order, leaves out its orbital and dipolar parts, which can be as large, and isn't given as a value. It has hardly been tested at this nucleus, and may be several times off.", "Spin–orbit coupling is left out, which can move the gradients at and beside Hf and Ir. In our tests it moved some heavy elements' by next to nothing, and Bi's in Bi₂Se₃ by over half.", "The gradients are those of the magnetic state, whose order, uneven filling of the orbitals or slight distortion can give a site a gradient or an asymmetry that the structure's symmetry forbids.", "The remaining notes are on the crystal's structure and ground state.", "r²SCAN puts the magnetic metals Cr, Fe and Co too low in energy beside many of their compounds, so one that has been made can seem unstable, most of all where that element is among its competing phases.", "r²SCAN can give a metal moments that are too large, or that the real one lacks, and can choose the wrong order."], "values": {"sites": {"Ir": {"isomer_shift_mm_per_s": 0.94, "quadrupole_splitting_mm_per_s": 0.36, "Vzz_1e21_V_per_m2": 2.11, "asymmetry": 0.78, "Vzz_axis": "at right angles to c", "contact_hyperfine_field_T": null}}}, "structure": {"cell": {"a": 4.402, "c": 6.12}, "sites": [["Hf", "1a", 0, 0, 0], ["Zr", "1c", 0.5, 0.5, 0.5], ["Co", "2g", 0, 0.5, 0.2481], ["Ir", "2g", 0, 0.5, 0.7521], ["Zn", "1b", 0.5, 0.5, 0], ["Zn", "1d", 0, 0, 0.5]], "relaxed_in": "r²SCAN", "starting_structure": "a calculated one from the Open Quantum Materials Database"}, "ground_state": {"method": "r²SCAN", "program": "dft", "energy_above_hull_meV_per_atom": 104, "magnetic_order": "antiferromagnetic"}, "notes_on_the_results": {"notes": ["The parameters are for atoms at rest. Velocities are for the γ ray of 73 keV. The splitting has the sign of eQVzz, for the ground level's tabulated quadrupole moment Q of +751 mb (Stone, IAEA, INDC(NDS)-0833, 2021).", "At Ir the calculation gives a contact hyperfine field of size 1.4 T.", "By Löwdin's projections in the DFT code, Ir's d orbitals hold 8.20 electrons, and dxy + dx²−y² − (dxz + dyz)/2 − dz² is 0.00, with z along the axis of Vzz. These counts move charge from anions to cations, so they compare only between sites with like neighbours, and to about 0.03 electron. A positive imbalance makes Vzz more positive, but uneven p orbitals, which aren't counted, often outweigh it.", "The isomer shift is against Ir metal, from the density at the nucleus by a straight line that is fitted to the measured shifts of 7 sites. So few sites make the known error itself unsure, and five of them are complex ions, which we calculated in salts of our own choice."]}, "run_times": {"this_property": ["r²SCAN single point with electric field gradients (16 atoms, 800 k-points, spin-polarised): 4.2 min on 16 vCPUs (Intel Xeon).", "r²SCAN single point with electric field gradients on a coarser k-mesh as a check (16 atoms, 360 k-points, spin-polarised): 2.0 min on 16 vCPUs (Intel Xeon).", "r²SCAN single point (16 atoms, 400 k-points, spin-polarised): 2.5 min on 16 vCPUs (Intel Xeon).", "Together these used 2.3 vCPU-hours."]}}